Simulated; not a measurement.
{"formula": "Ba2BiPdO6", "space_group": "C2/m", "property": "altermagnetism and spin splitting", "method": {"name": "r²SCAN", "program": "dft", "known_error": "Its classing of a given order agreed with a second analysis for all 137 antiferromagnets in our tests, so it is as sure as the calculated order and structure."}, "notes": ["These values belong to the calculated collinear order, which may well not be the real one, and another order would have others.", "The values leave out spin–orbit coupling.", "The remaining notes are on the crystal's structure and ground state.", "r²SCAN can choose the wrong magnetic order, or give one to a crystal that really has none."], "caution": "The crystal's structure or ground state is in some doubt; see the notes after the results.", "structure": {"cell": {"a": 11.638, "b": 5.665, "c": 5.243, "beta": 110.73}, "sites": [["Ba", "4i", 0.2689, 0, 0.7883], ["Bi", "2a", 0, 0, 0], ["Pd", "2d", 0, 0.5, 0.5], ["O", "4i", 0.1807, 0, 0.2524], ["O", "8j", 0.0668, 0.26, 0.7824]], "relaxed_in": "r²SCAN", "starting_structure": "a calculated one from the Alexandria database"}, "values": {"is_altermagnet": false, "largest_spin_moment_within_a_sphere_μB": 0.41}, "ground_state": {"method": "r²SCAN", "program": "dft", "energy_above_hull_meV_per_atom": 112, "magnetic_order": "antiferromagnetic"}, "notes_on_the_results": {"notes": ["In the calculated order, spins are opposed in all of the Pd–Pd pairs at 5.24 Å and in all at 5.66 Å. The real crystal's pattern can be another.", "It isn't an altermagnet, since a translation takes one spin's atoms to the other's, which makes the two spins' bands the same at every k-point. None of the orders that were searched is one.", "The remaining notes are on the crystal's structure and ground state.", "Without a U, the gap in r²SCAN of a compound with moments on an open d shell can be several times too narrow."]}}